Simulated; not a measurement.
{"molecule": "Pd(NH2)(hfac)", "what": "How amido(hexafluoroacetylacetonato)palladium ionises, takes up an electron and breaks into ions, in the gas", "formula": "C5H3F6NO2Pd", "ligands": {"NH2": "amido", "hfac": "hexafluoroacetylacetonato"}, "about": "Each species is calculated as one molecule in vacuum, in its lowest form found. Molecules are chosen to fill series, and some have never been made.", "series": ["The ions of Pd(hfac)X, in the gas", "The ions of Pd(NH2)X, in the gas", "Ions by the loss of X from Pd(hfac)X, in the gas", "Ions by the loss of NH2 from Pd(NH2)X, in the gas", "Ions by the loss of hfac from Pd(hfac)X, in the gas", "Ions by the loss of X from Pd(NH2)X, in the gas"], "method": {"program": "PySCF 2.15.1, with density fitting. Our own code converges most of its orbitals, by direct minimisation, moves the atoms, and does some of its sums in a faster order.", "structures": "Relaxed in ωB97X-D3(BJ) and def2-TZVP (def2-SVP on C and H past 12 atoms), with core potentials beyond Kr, and with diffuse s and p functions for an anion. Differences of its forces gave the harmonic vibrations. Hirshfeld's charges and spins rest on spherical, spin-restricted Hartree–Fock atoms in their ground configurations, with fractional fillings.", "search": "A neutral's shapes, conformers and spins were searched with the learned potential OrbMol-v2, and then with DFT. Each ion was relaxed in its likely spins, first in def2-SVP, from the neutral's structure, from forms that the potential proposed and, with up to 8 atoms, from stretched and bent ones. It's the lowest form that any start reached, even if its bonds changed. Other isomers weren't searched for, and may lie lower.", "energies": "Differences of single points on those structures, with all electrons and scalar relativity (X2C), in x2c-TZVPPall with diffuse s, p and d functions (on H, x2c-TZVPall with a diffuse s). Each electronic state is the lowest found in ωB97X-D3(BJ), and the other methods start from it. Open shells are unrestricted, and so is a singlet where that was found to lower it. The main method is ωB97M-V, whose VV10 term is added after convergence, and B2GP-PLYP is a double hybrid. Each species has the spin that is lowest in ωB97M-V, unless all three other functionals put another lower. PBE0, and r²SCAN more so, tend to spread a hole or an extra electron too widely, which makes such ions too stable. An anion counts only if it holds its electron, in ωB97M-V and at its own structure, since the energy of one that doesn't depends on the basis.", "shared_terms": "Every method's value includes the same spin–orbit shift, from two-component X2C with Boettger's screening, in a split-valence basis, with 30% exact and 70% non-collinear Slater exchange, whose spin part is scaled where a transition metal's spin would otherwise change. In tests that scaling itself lowered a state by up to 0.14 eV (2% of an ionisation energy), and which states had it isn't recorded. The shift can also miss much of a degenerate level's lowering, which matters most in small radicals of heavy metals. Adiabatic values and thresholds are for 0 K, with the same unscaled zero-point energies. Vertical ones have none. An affinity is positive where the anion lies below the neutral.", "neutrals_whose_search_was_refined_in_PBE0-D3(BJ)_in_dft": ["Pd(NH2)(hfac)", "Pd(hfac)", "NH2", "hfac"]}, "checks_against_measurements": ["On 24 measured vertical ionisation energies of transition metals' compounds (d⁰ and d¹⁰ halides and oxides, metallocenes and two carbonyls), ωB97M-V is off by a mean of 0.22 eV (2.3%), which passes the limit of 5% that was set beforehand, as do its trends. It had no case like this one, so this counts as unchecked.", "On 23 measured adiabatic ionisation energies of transition metals' compounds (small oxides, carbonyls, Cp compounds and three monofluorides), ωB97M-V is off by a mean of 0.22 eV (2.9%), which passes the limit of 5% that was set beforehand, as do its trends. It had no case like this one, so this counts as unchecked.", "On 36 measured adiabatic electron affinities of transition metals' compounds (mostly oxides and carbonyls, with only two halides), ωB97M-V is off by a mean of 0.20 eV (9.8%), which passes the limit of 12% that was set beforehand, as do its trends. It had no case like this one, so this counts as unchecked.", "On 14 measured vertical detachment energies (two thirds of them of metal halides' closed-shell anions), ωB97M-V is off by a mean of 0.13 eV (2.7%), but that is too few to judge. It gave no value for 1 more. Its mean signed error is -2.0%, and its largest is 0.22 eV. Its differences between related molecules are 17% off, and 5 of the 5 that are clearly not zero have the right sign. The other methods' mean errors are PBE0-D3(BJ) 11.1% on 14, r²SCAN-D4 15.0% on 14, B2GP-PLYP-D3(BJ) 5.4% on 14, CCSD(T) 1.2% on 14.", "On 16 measured thresholds of dissociative ionisation (of halomethanes, three hydrides and three carbonyls), ωB97M-V is off by a mean of 0.25 eV (2.1%), which passes the limit of 3% that was set beforehand, as do its trends. It had no case like this one, so this counts as unchecked.", "Vertical affinities and the other thresholds have no check of their own."], "check_of_the_search": "120 of these molecules, of up to 25 atoms, were drawn at random and calculated again from other starts, with twice the search. Of 63 main-group ones, 59 kept their ionisation energies and adiabatic affinity within 0.05 eV (about 0.5% of an ionisation energy), and in 1 a value changed by over 0.2 eV or only one search found the ion. Of 57 with a transition metal, 54 kept their ionisation energies and adiabatic affinity within 0.05 eV (about 0.5% of an ionisation energy), and in none a value changed by over 0.2 eV or only one search found the ion.", "check_in_a_second_code": "Psi4 1.11 repeated ωB97M-V's single points for 56 small molecules drawn at random, from its own first guess and with no search for the electronic state. Of 99 adiabatic ionisation energies and affinities, 88 agree within 0.02 eV (about 0.2% of an ionisation energy, or 1% of an affinity), and 9 differ by over 0.1 eV. In 8 of those Psi4's total energies are the higher, as they would be if it stopped in a higher state. The median difference is 0.3 meV. ", "doubts": ["Some of these results are doubtful; see the notes after them."], "ionisation": {"vertical_ionisation_energy": {"eV": {"ωB97M-V": 9.24, "PBE0-D3(BJ)": 8.99, "r²SCAN-D4": 8.77, "B2GP-PLYP-D3(BJ)": 9.43}, "agreement": "They agree on its sign, and span 0.66 eV (7% of ωB97M-V's).", "of_which_eV": {"spin–orbit": 0.0}}, "adiabatic_ionisation_energy": {"eV": {"ωB97M-V": 8.42, "PBE0-D3(BJ)": 8.21, "r²SCAN-D4": 8.06, "B2GP-PLYP-D3(BJ)": 8.49}, "agreement": "They agree on its sign, and span 0.43 eV (5% of ωB97M-V's).", "of_which_eV": {"zero-point": -0.02, "spin–orbit": 0.0}}, "the_ion's_relaxation_from_the_neutral's_structure_in_ωB97M-V_eV": -0.81, "the_orbital_that_is_emptied_in_ωB97M-V": {"percent_on": {"N 2p": 58, "Pd 4d": 28, "O 2p": 5, "N 2s": 4}, "rms_radius_Å": 1.6, "without_that_electron_it_is_a": "doublet"}}, "attachment": {"vertical_electron_affinity": {"eV": {"ωB97M-V": 1.81, "PBE0-D3(BJ)": 1.82, "r²SCAN-D4": 1.83, "B2GP-PLYP-D3(BJ)": 1.9}, "agreement": "They agree on its sign, and span 0.09 eV (5% of ωB97M-V's).", "of_which_eV": {"spin–orbit": -0.01}}, "adiabatic_electron_affinity": {"eV": {"ωB97M-V": 2.5, "PBE0-D3(BJ)": 2.35, "r²SCAN-D4": 2.26, "B2GP-PLYP-D3(BJ)": 2.38}, "agreement": "They agree on its sign, and span 0.24 eV (10% of ωB97M-V's).", "of_which_eV": {"zero-point": 0.1, "spin–orbit": 0.0}}, "anion's_vertical_detachment_energy": {"eV": {"ωB97M-V": 3.06, "PBE0-D3(BJ)": 2.93, "r²SCAN-D4": 2.84, "B2GP-PLYP-D3(BJ)": 3.26}, "agreement": "They agree on its sign, and span 0.42 eV (14% of ωB97M-V's).", "of_which_eV": {"spin–orbit": -0.03}}, "the_ion's_relaxation_from_the_neutral's_structure_in_ωB97M-V_eV": -0.58, "the_extra_electron's_orbital_in_the_relaxed_anion_in_ωB97M-V": {"percent_on": {"N 2p": 52, "Pd 4d": 34, "O 2p": 4, "beyond the free atoms' filled and partly filled shells": 5}, "rms_radius_Å": 1.7, "note": "One of the two states is a broken-symmetry singlet, which can make this orbital too local.", "without_that_electron_it_is_a": "singlet"}}, "breaking": {"a_threshold_is": "The least energy that an electron has to bring, for two parts at rest in their lowest forms. An ion can appear later than that, since no barrier or rate of breaking is calculated, and attachment happens only at the molecule's resonances, which aren't calculated either. A negative threshold means that the step gives out energy. To break a bond into neutrals or an ion pair, an electron usually has to excite the molecule first, which can take several eV more than the energy given. Only the breaks that are listed were calculated, and another, such as one within a ligand or the loss of H2 or HX, may need less.", "breaks": [{"parts": [{"species": "Pd(hfac)", "name": "(hexafluoroacetylacetonato)palladium", "spins": {"Pd(hfac)": "doublet", "Pd(hfac)⁺": "singlet", "Pd(hfac)⁻": "singlet"}, "in_ωB97M-V_eV": {"adiabatic ionisation energy": 8.9, "adiabatic electron affinity": 1.8}}, {"species": "NH2", "name": "amino radical", "spins": {"NH2": "doublet", "NH2⁺": "triplet", "NH2⁻": "singlet"}, "in_ωB97M-V_eV": {"adiabatic ionisation energy": 11.11, "adiabatic electron affinity": 0.67}}], "thresholds": [{"bond dissociation energy at 0 K": "Pd(NH2)(hfac) → Pd(hfac) + NH2", "eV": {"ωB97M-V": 1.94, "PBE0-D3(BJ)": 2.03, "r²SCAN-D4": 2.25, "B2GP-PLYP-D3(BJ)": 2.09}, "agreement": "They agree on its sign, and span 0.31 eV (16% of ωB97M-V's).", "of_which_eV": {"zero-point": -0.2, "spin–orbit": 0.01}}, {"dissociative ionisation": "e⁻ + Pd(NH2)(hfac) → Pd(hfac)⁺ + NH2 + 2 e⁻", "eV": {"ωB97M-V": 10.84, "PBE0-D3(BJ)": 10.72, "r²SCAN-D4": 10.65, "B2GP-PLYP-D3(BJ)": 10.91}, "agreement": "They agree on its sign, and span 0.26 eV (2% of ωB97M-V's).", "of_which_eV": {"zero-point": -0.19, "spin–orbit": 0.0}, "dissociation_energy_of_Pd(NH2)(hfac)⁺_into_these_in_ωB97M-V_eV": 2.42}, {"dissociative ionisation": "e⁻ + Pd(NH2)(hfac) → Pd(hfac) + NH2⁺ + 2 e⁻", "eV": {"ωB97M-V": 13.05, "PBE0-D3(BJ)": 13.12, "r²SCAN-D4": 13.33, "B2GP-PLYP-D3(BJ)": 13.17}, "agreement": "They agree on its sign, and span 0.28 eV (2% of ωB97M-V's).", "of_which_eV": {"zero-point": -0.27, "spin–orbit": 0.01}, "dissociation_energy_of_Pd(NH2)(hfac)⁺_into_these_in_ωB97M-V_eV": 4.63}, {"dissociative attachment": "e⁻ + Pd(NH2)(hfac) → Pd(hfac)⁻ + NH2", "eV": {"ωB97M-V": 0.14, "PBE0-D3(BJ)": 0.31, "r²SCAN-D4": 0.54, "B2GP-PLYP-D3(BJ)": 0.15}, "agreement": "They agree on its sign, and span 0.40 eV (286% of ωB97M-V's).", "of_which_eV": {"zero-point": -0.26, "spin–orbit": 0.03}, "dissociation_energy_of_Pd(NH2)(hfac)⁻_into_these_in_ωB97M-V_eV": 2.64}, {"dissociative attachment": "e⁻ + Pd(NH2)(hfac) → Pd(hfac) + NH2⁻", "eV": {"ωB97M-V": 1.27, "PBE0-D3(BJ)": 1.49, "r²SCAN-D4": 1.71, "B2GP-PLYP-D3(BJ)": 1.44}, "agreement": "They agree on its sign, and span 0.44 eV (35% of ωB97M-V's).", "of_which_eV": {"zero-point": -0.21, "spin–orbit": 0.01}, "dissociation_energy_of_Pd(NH2)(hfac)⁻_into_these_in_ωB97M-V_eV": 3.77}, {"ion pair": "e⁻ + Pd(NH2)(hfac) → Pd(hfac)⁺ + NH2⁻ + e⁻", "eV": {"ωB97M-V": 10.17, "PBE0-D3(BJ)": 10.18, "r²SCAN-D4": 10.12, "B2GP-PLYP-D3(BJ)": 10.27}, "agreement": "They agree on its sign, and span 0.15 eV (1% of ωB97M-V's).", "of_which_eV": {"zero-point": -0.2, "spin–orbit": 0.0}}]}, {"parts": [{"species": "Pd(NH2)", "name": "amidopalladium", "spins": {"Pd(NH2)": "doublet", "Pd(NH2)⁺": "triplet", "Pd(NH2)⁻": "singlet"}, "in_ωB97M-V_eV": {"adiabatic ionisation energy": 7.75, "adiabatic electron affinity": 1.01}}, {"species": "hfac", "name": "the neutral radical of the hexafluoroacetylacetonato ligand", "spins": {"hfac": "doublet", "hfac⁺": "singlet", "hfac⁻": "singlet"}, "in_ωB97M-V_eV": {"adiabatic ionisation energy, to hfac⁺ (rearranged)": 9.98, "adiabatic electron affinity": 4.0}, "notes": ["hfac⁺ has 1 new C–O contact at a bonding distance (1.57 Å).", "In the search's def2-SVP, the lowest form with the neutral's bonds is a triplet 0.9 eV higher, which may not be a minimum.", "In ωB97M-V the form found of hfac⁺ lies 0.07 eV above CF3C(O)CHCO and CF3⁺, so it's at best metastable, and a loose complex of those would be lower."]}], "thresholds": [{"bond dissociation energy at 0 K": "Pd(NH2)(hfac) → Pd(NH2) + hfac", "eV": {"ωB97M-V": 3.04, "PBE0-D3(BJ)": 3.17, "r²SCAN-D4": 3.48, "B2GP-PLYP-D3(BJ)": 3.45}, "agreement": "They agree on its sign, and span 0.44 eV (14% of ωB97M-V's).", "of_which_eV": {"zero-point": -0.16, "spin–orbit": 0.0}}, {"dissociative ionisation": "e⁻ + Pd(NH2)(hfac) → Pd(NH2)⁺ + hfac + 2 e⁻", "eV": {"ωB97M-V": 10.79, "PBE0-D3(BJ)": 10.9, "r²SCAN-D4": 11.29, "B2GP-PLYP-D3(BJ)": 11.25}, "agreement": "They agree on its sign, and span 0.50 eV (5% of ωB97M-V's).", "of_which_eV": {"zero-point": -0.17, "spin–orbit": 0.0}, "dissociation_energy_of_Pd(NH2)(hfac)⁺_into_these_in_ωB97M-V_eV": 2.37}, {"dissociative ionisation": "e⁻ + Pd(NH2)(hfac) → Pd(NH2) + hfac⁺ (rearranged) + 2 e⁻", "eV": {"ωB97M-V": 13.02, "PBE0-D3(BJ)": 13.21, "r²SCAN-D4": 13.55, "B2GP-PLYP-D3(BJ)": 13.42}, "agreement": "They agree on its sign, and span 0.53 eV (4% of ωB97M-V's).", "of_which_eV": {"zero-point": -0.13, "spin–orbit": 0.0}, "dissociation_energy_of_Pd(NH2)(hfac)⁺_into_these_in_ωB97M-V_eV": 4.6}, {"dissociative attachment": "e⁻ + Pd(NH2)(hfac) → Pd(NH2)⁻ + hfac", "eV": {"ωB97M-V": 2.03, "PBE0-D3(BJ)": 2.08, "r²SCAN-D4": 2.23, "B2GP-PLYP-D3(BJ)": 2.03}, "agreement": "They agree on its sign, and span 0.20 eV (10% of ωB97M-V's).", "of_which_eV": {"zero-point": -0.18, "spin–orbit": 0.01}, "dissociation_energy_of_Pd(NH2)(hfac)⁻_into_these_in_ωB97M-V_eV": 4.52}, {"dissociative attachment": "e⁻ + Pd(NH2)(hfac) → Pd(NH2) + hfac⁻", "eV": {"ωB97M-V": -0.96, "PBE0-D3(BJ)": -0.82, "r²SCAN-D4": -0.54, "B2GP-PLYP-D3(BJ)": -0.72}, "agreement": "They agree on its sign, and span 0.42 eV (44% of ωB97M-V's).", "of_which_eV": {"zero-point": -0.16, "spin–orbit": 0.0}, "dissociation_energy_of_Pd(NH2)(hfac)⁻_into_these_in_ωB97M-V_eV": 1.53}, {"ion pair": "e⁻ + Pd(NH2)(hfac) → Pd(NH2)⁺ + hfac⁻ + e⁻", "eV": {"ωB97M-V": 6.79, "PBE0-D3(BJ)": 6.91, "r²SCAN-D4": 7.27, "B2GP-PLYP-D3(BJ)": 7.08}, "agreement": "They agree on its sign, and span 0.48 eV (7% of ωB97M-V's).", "of_which_eV": {"zero-point": -0.16, "spin–orbit": 0.0}}]}], "notes": ["In ωB97M-V the lowest dissociative ionisation here is e⁻ + Pd(NH2)(hfac) → Pd(NH2)⁺ + hfac + 2 e⁻, at 10.79 eV. Another is lower in PBE0-D3(BJ), r²SCAN-D4 and B2GP-PLYP-D3(BJ).", "In ωB97M-V the lowest dissociative attachment here is e⁻ + Pd(NH2)(hfac) → Pd(NH2) + hfac⁻, at -0.96 eV. It's the lowest in the other methods too."]}, "structures": [{"species": "Pd(NH2)(hfac)", "spin": "singlet", "spins_relaxed": ["singlet", "triplet"], "electronic_energies_of_other_low_spins_over_this_one_eV": {"triplet": {"ωB97M-V": 0.35, "PBE0-D3(BJ)": 0.28, "r²SCAN-D4": 0.28, "B2GP-PLYP-D3(BJ)": 0.39}}, "in_ωB97X-D3(BJ)": {"parts": [{"part": "Pd", "count": 1, "Hirshfeld_charge_e": 0.65}, {"part": "NH2", "count": 1, "distances_Å": {"Pd–N": 1.89}, "Hirshfeld_charge_e": -0.2}, {"part": "hfac", "count": 1, "distances_Å": {"Pd–O": [2.007, 2.064]}, "Hirshfeld_charge_e": -0.45}], "angles_degrees": {"N–Pd–O": [99, 168], "O–Pd–O": [92]}, "zero_point_energy_eV": 2.565, "atoms_Å": "Pd 0.000 0.000 0.000; N -0.688 1.743 -0.248; H 0.014 2.456 -0.442; H -1.223 2.108 0.538; F 0.382 -4.690 0.564; C 1.545 -4.027 0.491; F 2.393 -4.580 1.372; F 2.054 -4.202 -0.737; C 1.313 -2.519 0.753; O 0.518 -1.997 -0.060; C 1.989 -1.913 1.827; C 1.860 -0.562 2.148; C 2.657 -0.008 3.352; F 3.502 0.949 2.940; F 3.377 -0.954 3.975; F 1.818 0.529 4.249; O 1.171 0.341 1.595; H 2.646 -2.527 2.438"}}, {"species": "Pd(NH2)(hfac)⁺", "spin": "doublet", "⟨S²⟩_in_ωB97M-V": 0.76, "spins_relaxed": ["doublet", "quartet"], "starts_relaxed": {"by the learned potential": 52, "by DFT": 6}, "in_ωB97X-D3(BJ)": {"parts": [{"part": "Pd", "count": 1, "Hirshfeld_charge_e": 0.84, "Hirshfeld_spin": 0.16}, {"part": "NH2", "count": 1, "distances_Å": {"Pd–N": 1.934}, "Hirshfeld_charge_e": 0.22, "Hirshfeld_spin": 0.83}, {"part": "hfac", "count": 1, "distances_Å": {"Pd–O": [1.934, 1.947]}, "Hirshfeld_charge_e": -0.06, "Hirshfeld_spin": 0.01}], "angles_degrees": {"N–Pd–O": [87, 178], "O–Pd–O": [95]}, "zero_point_energy_eV": 2.549, "atoms_Å": "Pd 0.000 0.000 0.000; N -1.098 1.558 0.328; H -1.509 1.724 1.249; H -1.339 2.291 -0.342; F 0.118 -0.571 4.533; C -0.246 -1.670 3.870; F 0.320 -2.731 4.438; F -1.573 -1.797 3.927; C 0.179 -1.534 2.383; O -0.317 -0.476 1.861; C 0.987 -2.502 1.800; C 1.391 -2.442 0.461; C 2.285 -3.561 -0.135; F 1.635 -4.139 -1.146; F 2.575 -4.482 0.782; F 3.416 -3.019 -0.586; O 1.103 -1.541 -0.384; H 1.317 -3.342 2.408"}}, {"species": "Pd(NH2)(hfac)⁻", "spin": "doublet", "⟨S²⟩_in_ωB97M-V": 0.75, "spins_relaxed": ["doublet", "quartet"], "starts_relaxed": {"by the learned potential": 28, "by DFT": 4}, "in_ωB97X-D3(BJ)": {"parts": [{"part": "Pd", "count": 1, "Hirshfeld_charge_e": 0.35, "Hirshfeld_spin": 0.8}, {"part": "NH2", "count": 1, "distances_Å": {"Pd–N": 2.004}, "Hirshfeld_charge_e": -0.52, "Hirshfeld_spin": 0.14}, {"part": "hfac", "count": 1, "distances_Å": {"Pd–O": [2.178, 2.386]}, "Hirshfeld_charge_e": -0.84, "Hirshfeld_spin": 0.06}], "angles_degrees": {"N–Pd–O": [112, 166], "O–Pd–O": [82]}, "zero_point_energy_eV": 2.464, "atoms_Å": "Pd 0.000 0.000 0.000; N -1.562 1.196 -0.381; H -1.696 1.938 0.301; H -2.456 0.713 -0.419; F 3.541 -3.169 -0.910; C 3.683 -2.545 0.277; F 4.219 -3.448 1.130; F 4.605 -1.576 0.110; C 2.331 -1.947 0.752; O 1.860 -1.131 -0.062; C 1.837 -2.389 1.991; C 0.618 -1.930 2.546; C 0.205 -2.528 3.923; F 0.057 -1.554 4.844; F 1.092 -3.414 4.433; F -0.976 -3.173 3.828; O -0.196 -1.113 2.102; H 2.418 -3.120 2.547"}}], "notes_on_the_results": {"doubts": ["In the reference determinant of B2GP-PLYP-D3(BJ), Pd(NH2)(hfac)⁺ at the neutral's structure is a mixture of spins (⟨S²⟩ is 1.02, against 0.75 for a pure doublet), which makes B2GP-PLYP-D3(BJ) less sure.", "In ωB97M-V, Pd(NH2)(hfac) at the anion's structure is a mixture of spins (⟨S²⟩ is 0.35, against 0.00 for a pure singlet), and no energy is corrected for that."]}, "run_times": ["ωB97X-D3(BJ) relaxations of a neutral species, with its vibrations, and its single points in four functionals and with spin–orbit coupling, and its ions at that structure, its Hartree–Fock orbitals and its dipole in small fields, in PySCF, 3 runs (14 to 18 atoms): 1,378 to 2,772 s each on 16 vCPUs (AMD EPYC, Intel Xeon).", "search over the ions' shapes, conformers and spins, with the learned potential OrbMol-v2, 5 runs (3 to 18 atoms): 16 to 122 s each on 4 vCPUs (AMD EPYC).", "ωB97X-D3(BJ) relaxations of a cation, with its vibrations, and its single points in four functionals and with spin–orbit coupling, in PySCF, 3 runs (14 to 18 atoms): 1,197 to 4,999 s each on 16 vCPUs (AMD EPYC, Intel Xeon).", "ωB97X-D3(BJ) relaxations of an anion, with its vibrations, and its single points in four functionals and with spin–orbit coupling, in PySCF, 3 runs (14 to 18 atoms): 806 to 4,110 s each on 16 vCPUs (AMD EPYC, Intel Xeon).", "ωB97X-D3(BJ) relaxations of a neutral species, with its vibrations, and its single points in four functionals and with spin–orbit coupling, and its ions at that structure, its Hartree–Fock orbitals and its dipole in small fields, in PySCF, 2 runs (3 to 4 atoms): 36 to 313 s each on 4 vCPUs (AMD EPYC).", "ωB97X-D3(BJ) relaxations of a cation, with its vibrations, and its single points in four functionals and with spin–orbit coupling, in PySCF, 2 runs (3 to 4 atoms): 22 to 169 s each on 4 vCPUs (AMD EPYC).", "ωB97X-D3(BJ) relaxations of an anion, with its vibrations, and its single points in four functionals and with spin–orbit coupling, in PySCF, 2 runs (3 to 4 atoms): 26 to 290 s each on 4 vCPUs (AMD EPYC).", "search over shapes, conformers and spins, with the learned potential OrbMol-v2 (4 atoms): 14 s on 4 vCPUs (AMD EPYC).", "a repeat of two charges' ωB97M-V single points, for the orbital between them, in PySCF (18 atoms): 610 s on 16 vCPUs (AMD EPYC)."]}